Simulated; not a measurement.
{"formula": "Ca4PtZn", "space_group": "C2/c", "property": "Bader charges", "method": {"name": "r²SCAN, with Bader's analysis of the density", "program": "our DFT code", "known_error": "In our tests on over 100 crystals, our DFT code's and VASP's mean charges of an element differed by 0.01 e in the median, and by about 0.3 e at most, in perchlorates, where our DFT code's match a calculation with all the electrons."}, "notes": ["A Bader charge is not an oxidation state: in a salt it's usually smaller, and in an alloy it also counts how the atoms share the space.", "Our own script averages the atoms' charges, and gives any maximum of the density on a bond between two like atoms of a non-metal or metalloid to those atoms.", "Electrons between the atoms, as in an electride, count as an atom's unless the density has a maximum there.", "The values leave out spin–orbit coupling."], "structure": {"cell": {"a": 9.375, "b": 13.599, "c": 6.658, "beta": 122.35}, "sites": [["Ca", "8f", 0.118, 0.1729, 0.0874], ["Ca", "8f", 0.2077, 0.4382, 0.2807], ["Pt", "4e", 0, 0.0022, 0.25], ["Zn", "4e", 0, 0.6361, 0.25]], "relaxed_in": "r²SCAN", "starting_structure": "a calculated one from the Alexandria database"}, "values": {"mean_charges_e": {"Ca": 1.2, "Pt": -2.36, "Zn": -2.42}, "mean_basin_volumes_Å3": {"Ca": 19.4, "Pt": 44.0, "Zn": 57.8}}, "ground_state": {"method": "r²SCAN", "program": "our DFT code", "energy_above_hull_meV_per_atom": 56, "magnetic_order": "none"}, "run_times": {"this_property": ["Our DFT code, r²SCAN single point with Bader charges (12 atoms, 240 k-points): 18 s on 16 vCPUs (AMD EPYC)."]}}